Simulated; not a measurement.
{"formula": "Rb3Bi3SnS8", "space_group": "R-3m", "property": "effective masses", "method": {"name": "r²SCAN+rVV10 without spin–orbit coupling or phonons, as the bare bands' conductivity masses, averaged over each edge's carriers at 300 K", "program": "The DFT code and BoltzTraP2 26.3.1", "known_error": "In our tests against HSE06 with spin–orbit coupling, r²SCAN's mean masses were 8% off for the electrons of 12 semiconductors and 13% off for the holes of nine, which were mostly too light."}, "notes": ["A carrier's mass is the harmonic mean over directions.", "The distance to the next band is the least at one k-point, among the states within 0.1 eV of the edge.", "Spin–orbit coupling on its heavy atoms can change the masses markedly.", "Coordinates of k are in the reciprocal axes of the conventional cell."], "caution": "The crystal's structure or ground state is in some doubt; see the notes after the results.", "structure": {"cell": {"a": 8.053, "c": 23.528}, "sites": [["Rb", "9d", 0.5, 0, 0.5], ["Bi", "9e", 0.5, 0, 0], ["Sn", "3a", 0, 0, 0], ["S", "6c", 0, 0, 0.2656], ["S", "18h", 0.1533, 0.8467, 0.063]], "relaxed_in": "r²SCAN+rVV10", "starting_structure": "a calculated one from the Alexandria database"}, "values": {"electron_mass_mₑ": 0.54, "electron_masses_by_direction_mₑ": {"in the ab plane": 0.48, "along c": 0.72}, "electron_density_of_states_mass_mₑ": 0.54, "effective_density_of_conduction_states_at_300_K_per_cm3": 9.8e+18, "conduction_bottom_at": "Γ", "distance_to_the_next_conduction_band_eV": 0.52, "hole_mass_mₑ": 1.8, "hole_masses_by_direction_mₑ": {"in the ab plane": 1.3, "along c": 8.0}, "hole_density_of_states_mass_mₑ": 8.8, "effective_density_of_valence_states_at_300_K_per_cm3": 6.5e+20, "valence_top_at": "zone-boundary point k = (0.5, 0, 0.5)", "distance_to_the_next_valence_band_eV": 0.0}, "ground_state": {"method": "r²SCAN+rVV10", "program": "dft", "energy_above_hull_meV_per_atom": 16, "magnetic_order": "none"}, "notes_on_the_results": {"notes": ["The remaining notes are on the crystal's structure and ground state.", "Spin–orbit coupling narrows the gap in r²SCAN+rVV10 little, if at all. In our tests on such compounds of Pb, Bi or Po, that gap was typically 20 to 30% narrower than HSE06's, which may itself be too wide."]}, "run_times": {"this_property": ["r²SCAN+rVV10 single point with band energies, 6 runs (15 atoms, 25 k-points): from 4 s (bands at 19 k-points) to 22 s (bands at 320 k-points) on 16 vCPUs (AMD EPYC), summing to 70 s.", "BoltzTraP2, band interpolation and Boltzmann transport (15 atoms, 4 bands, 628 irreducible k-points): 13 s on 4 vCPUs (AMD EPYC).", "Together these used 20 vCPU-minutes."]}}